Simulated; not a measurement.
{"title": "Diffusion of Mo through θ-TaN, by Ta vacancies", "series": ["Guests in θ-TaN, on the Ta site", "Mo in conducting nitrides, on a metal's site"], "method": "Plane-wave PAW DFT in our DFT code, in a neutral periodic cell of the ideal crystal, of fixed size, at 0 K, with no zero-point energy or spin–orbit coupling. The learned potential PET-OMat-S 1.0 proposed starting structures, and gives none of the values. r²SCAN relaxed them with quicker settings: a 2×2×2 k-mesh, a smearing of 0.2 eV, coarser grids, larger cores for a host's late metals, and plane waves that fade out around 390 eV. r²SCAN's energies are single points at those structures, on a 6×6×6 mesh (interpolated from a coarser one) with that cutoff at 510 eV and a search for lower electronic and magnetic states, and are extrapolated from a smearing of 0.1 eV to none. PBEsol, RPBE and optB86b-vdW gave single points on the coarse mesh, with spin only where r²SCAN has moments and with those structures stretched to each one's own lattice, and take r²SCAN's correction for the mesh. Tantalum has 13 valence electrons. ", "search": "The potential found 12 forms and tried 42 paths between them. r²SCAN then made 11 relaxations, screened the saddles that could matter by single points, and made 5 climbing-image elastic bands, from bent starts. No saddle's vibrations were calculated. The search allows one vacancy, within 5.2 Å of the guest, and at most one host atom on a wrong site, so it leaves out clusters of vacancies. This is diffusion through the perfect lattice, while in a real film grain boundaries are often much faster.", "definitions": "The migration barrier is the highest saddle of the lowest path found on which the guest can travel without end, over the defect's lowest form. The pair has to travel as a whole, so the vacancy must also get round the guest, or leave it and come back. A binding energy is positive where the two attract. The activation energies are the highest saddle over the lone guest on its site, with and without the cost of making the vacancy, and hold at low temperature while few guests are paired. But where a vacancy costs less than the binding energy, most guests on these sites are paired in equilibrium, so the one with equilibrium vacancies counts from the pair, and equals the migration barrier. Clusters aren't allowed for. A guest that prefers another sort of site has to pay that difference too. A removed host atom goes to a reservoir at either of two limits. Each is where the host meets that pure element (body-centred cubic Ta; N₂ gas) or, if that comes first, where the other element's vacancies cost nothing. Each method has its own limits, which are named as in r²SCAN. These are outer bounds, which ignore antisites, the host's other compounds and any that the guest would form. A relaxation volume is by how much the defect would swell the crystal at a fixed shape (which the bulk modulus also assumes), and directions are on the conventional cell's three axes.", "known_errors": "Against measurements, the main method's activation energies with equilibrium vacancies, taken at a pure element's chemical potential or midway between the two and not at these records' narrower limits, were 51% off on average (2.25 eV, and at worst 101% too high, for Mo in MoSi₂) for 10 cases in TiC, ZrC, NbC, NiAl, MoSi₂, TiSi₂, CoSi₂ and TiN, and 9 were too high. That misses our mark for the values. The other functionals erred alike. The cell's size and the search's limits explain a part. The rest, which wasn't tested, is probably that real samples are off stoichiometry, and diffuse by clusters of defects or along boundaries. So diffusion in a real film may be many decades faster. The barrier wasn't checked apart from the other terms. In tests, a final mesh 1.6 times as dense moved 9 barriers by 0.01 eV on average (0.4% of their size, and 0.03 eV at most), and 21 vacancies' formation energies by 0.03 eV on average (1.4% of their size, and 0.13 eV at most). Cells of twice the size moved 14 barriers by 0.09 eV on average (3.0% of their size, and 0.39 eV at most), and 12 vacancies' formation energies by 0.07 eV on average (2.3% of their size, and 0.29 eV at most). VASP in our DFT code's place moved 7 barriers by 0.01 eV on average (0.3% of their size, and 0.02 eV at most), and 4 vacancies' formation energies by 0.01 eV on average (0.3% of their size, and 0.02 eV at most). The search can miss a lower path or form. Of 53 routes that a test searched again, twice as hard and with other potentials, 4 ended with a saddle or a resting form over 0.1 eV lower, and 2 with one that much higher, by up to 23% of the barrier. Binding energies are less sure in proportion. The denser mesh moved 7 of them by 0.03 eV on average (9% of their size, and 0.06 eV at most), and the larger cells moved 10 by 0.04 eV (10%, and 0.14 eV at most).", "host": {"name": "θ-TaN", "structure": "WC type", "space_group": "P-6m2 (187)", "r²SCAN lattice constants, Å": [2.936, 2.936, 2.885], "r²SCAN bulk modulus, GPa": 357, "supercell": "128 sites, at least 11.54 Å from their images", "formation energy, eV per atom": {"r²SCAN": -1.33, "PBEsol": -1.33, "RPBE": -0.94, "optB86b-vdW": -1.33}, "r²SCAN mean Bader charges, e": {"Ta": 1.66, "N": -1.66}, "r²SCAN chemical potentials, in eV from the pure elements'": {"Ta-rich": {"Ta": 0.0, "N": -2.65}, "N-rich": {"Ta": -2.65, "N": 0.0}}}, "values": {"migration barrier, eV": {"r²SCAN": 3.72, "PBEsol": 3.72, "RPBE": 3.39, "optB86b-vdW": 3.62}, "vacancy's formation energy, eV": {"against pure Ta": {"r²SCAN": 3.66, "PBEsol": 3.68, "RPBE": 3.01, "optB86b-vdW": 3.66}, "Ta-rich": {"r²SCAN": 3.66, "PBEsol": 3.68, "RPBE": 3.01, "optB86b-vdW": 3.66}, "N-rich": {"r²SCAN": 1.0, "PBEsol": 1.01, "RPBE": 1.12, "optB86b-vdW": 0.99}}, "activation energy with equilibrium vacancies, eV": {"Ta-rich": {"r²SCAN": 7.12, "PBEsol": 7.22, "RPBE": 6.21, "optB86b-vdW": 7.09}, "N-rich": {"r²SCAN": 4.46, "PBEsol": 4.55, "RPBE": 4.32, "optB86b-vdW": 4.42}}, "binding energy of the lowest pair, eV": {"r²SCAN": 0.26, "PBEsol": 0.18, "RPBE": 0.2, "optB86b-vdW": 0.2}, "activation energy at a fixed concentration of vacancies, eV": {"r²SCAN": 3.46, "PBEsol": 3.54, "RPBE": 3.19, "optB86b-vdW": 3.43}, "r²SCAN binding energy of a pair 5.09 Å apart, partly with the quicker settings, eV": 0.18, "the path's highest hop that moves the guest": {"in which": "the guest moves 2.94 Å", "its top over the lowest pair, eV": {"r²SCAN": 3.72, "PBEsol": 3.72, "RPBE": 3.39, "optB86b-vdW": 3.62}}, "directions": "That barrier is for travel within the (0 0 1) plane or any equivalent. A vacancy that goes further than 5.2 Å from the guest wasn't tried, and might open more directions at that barrier.", "migration barrier in all three dimensions (an upper bound), eV": {"r²SCAN": 3.86, "PBEsol": 3.86, "RPBE": 3.65, "optB86b-vdW": 3.8}, "agreement": "r²SCAN, PBEsol, RPBE and optB86b-vdW put the migration barrier from 3.39 to 3.72 eV, a spread of 9% of r²SCAN's value."}, "rates": {"about": "Each is log₁₀ of a rate in s⁻¹, as ν exp(−E/kT) with that functional's energy. ν is 4.6 THz, the frequency in a sine-shaped well of the limiting hop's r²SCAN height, length and mass. That leaves out the entropy and the number of equivalent hops, which can add two or more decades, and an error of 0.1 eV is 0.75 decades at 400 °C.", "one pair's passages over the highest saddle": {"100 °C": {"r²SCAN": -37.6, "PBEsol": -37.5, "RPBE": -33.1, "optB86b-vdW": -36.3}, "400 °C": {"r²SCAN": -15.2, "PBEsol": -15.2, "RPBE": -12.7, "optB86b-vdW": -14.5}, "800 °C": {"r²SCAN": -4.8, "PBEsol": -4.8, "RPBE": -3.3, "optB86b-vdW": -4.4}}}, "the lowest form, in r²SCAN": {"form": "The guest is on a site of Ta, 0.01 Å from its centre. Empty site: Ta (4.1 Å from the guest).", "guest's nearest atoms' distances, Å": {"N": [2.14, 2.21, 2.22, 2.22, 2.23, 2.23]}, "guest's Bader charge, e": 1.16, "guest's Bader volume, Å³": 12.3, "guest's moment, μB": 0.0, "relaxation volume, Å³": -5.8, "atoms around the guest (x y z from it, Å)": "N 1.45 -0.77 -1.38; N 1.46 -0.87 1.41; N -0.01 1.69 1.43; N -0.01 1.69 -1.44; N -1.48 -0.86 1.43; N -1.47 -0.87 -1.44; Ta -0.01 -0.01 2.87; Ta 0.03 -0.03 -2.88; Ta 2.91 -0.01 0.00; Ta 1.45 2.54 0.00; Ta -1.47 2.53 0.00; Ta 1.46 -2.54 -0.13; Ta -2.94 -0.02 0.00; Ta -1.48 -2.56 0.00"}, "the highest saddle, in r²SCAN": {"on a hop in which": "the guest moves 2.94 Å", "guest's nearest atoms' distances, Å": {"N": [1.92, 1.92]}, "guest's Bader charge, e": 1.25, "guest's Bader volume, Å³": 14.6, "guest's moment, μB": 0.76, "relaxation volume, Å³": -0.9, "atoms around the guest (x y z from it, Å)": "N 0.93 0.37 -1.64; N 0.93 0.37 1.64; N -2.11 0.24 -1.46; N -2.11 0.24 1.46; Ta 2.32 1.17 0.00; Ta -2.17 -1.44 0.00; N -0.71 -2.25 -1.47; N -0.71 -2.25 1.47; Ta -0.63 1.18 -2.84; Ta -0.63 1.18 2.84; Ta 0.85 -1.40 -2.82; Ta 0.85 -1.40 2.82; N -0.63 2.94 -1.51; N -0.63 2.94 1.51"}, "path": {"about": "Energies here are r²SCAN's with the quicker settings, over form A, which is the lowest with the final ones. These hops can be repeated without end, and each round advances the guest by 2.54 Å along [1 -1 0] on average.", "forms": {"A": {"energy, eV": 0.0, "form": "The guest is on a site of Ta, 0.01 Å from its centre. Empty site: Ta (4.1 Å from the guest)."}, "B": {"energy, eV": 0.04, "form": "The guest is on a site of Ta, 0.0 Å from its centre. Empty site: Ta (2.9 Å from the guest)."}}, "hops": [{"from": "A", "to": "B", "in which": "an atom of Ta moves 2.63 Å", "top, eV": 2.06}, {"from": "B", "to": "B", "in which": "the guest moves 2.94 Å", "top, eV": 3.69}, {"from": "B", "to": "B", "in which": "an atom of Ta moves 2.78 Å", "top, eV": 3.58}, {"from": "B", "to": "B", "in which": "an atom of Ta moves 2.81 Å", "top, eV": 3.12}, {"from": "B", "to": "A", "in which": "an atom of Ta moves 2.63 Å", "top, eV": 2.06}]}, "run_times": ["r²SCAN relaxation of the perfect supercell, in our DFT code (128 atoms): 56 s on 16 vCPUs (AMD EPYC).", "r²SCAN single points at the full cutoff, on the fine mesh with a search for lower electronic states, and on the coarse mesh, in our DFT code, 8 runs (127 to 128 atoms): 532 to 6,267 s each on 16 vCPUs (AMD EPYC, Intel Xeon).", "single points in PBEsol, RPBE, optB86b-vdW, in our DFT code, 4 runs (127 to 128 atoms): 117 to 5,637 s each on 8 vCPUs (AMD EPYC).", "relaxations of a reference crystal or molecule in each functional, in our DFT code, 8 runs (1 to 2 atoms): 5 to 23 s each on 8 vCPUs (AMD EPYC).", "a search for forms and paths with the learned potential PET-OMat-S 1.0, which only proposes structures (127 atoms): 629 s on 8 vCPUs (AMD EPYC).", "a stretch of the search for the lowest path, which is many r²SCAN relaxations and elastic bands, in our DFT code, 6 runs (127 atoms): 90 to 5,215 s each on 16 vCPUs (AMD EPYC, Intel Xeon).", "single points in HSE06, in our DFT code (127 atoms): 184 s on one H100.", "a search for single sites' forms with the learned potential PET-OMat-S 1.0, which only proposes structures, 2 runs (127 to 128 atoms): 57 to 508 s each on 4 vCPUs (AMD EPYC).", "r²SCAN relaxations of one site, in our DFT code, 2 runs (127 to 128 atoms): 99 to 238 s each on 8 vCPUs (AMD EPYC)."]}